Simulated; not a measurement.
{"formula": "AlSb", "space_group": "F-43m", "property": "self-trapping of a carrier as a small polaron", "of": {"carrier": "hole"}, "method": {"name": "r²SCAN+rVV10 supercell at one k-point, searched from several distortions in PBEsol, with the carrier's self-interaction avoided by taking its energy from an orbital of the distorted, neutral cell and its forces from a run with a twentieth of it", "program": "VASP 6.6.1, with our DFT code for the permittivities", "known_error": "In 34 cases in oxides and halides, of which only three were free holes, it agreed with measurement on whether a carrier traps itself."}, "notes": ["A starting distortion around a single atom was calculated for Sb, and for no other element.", "The values leave out spin–orbit coupling.", "The remaining notes are on the crystal's structure and ground state.", "The gap in r²SCAN+rVV10 is typically 20 to 30% too narrow, by our tests.", "With spin–orbit coupling a gap in r²SCAN+rVV10 is usually too narrow, so it needn't be nearer the real one than the gap without."], "structure": {"cell": {"a": 6.158}, "sites": [["Al", "4a", 0, 0, 0], ["Sb", "4c", 0.25, 0.25, 0.25]], "relaxed_in": "r²SCAN+rVV10", "starting_structure": "a measured one from the Crystallography Open Database"}, "values": {"trapping_energy_eV": 0.0}, "ground_state": {"method": "r²SCAN+rVV10", "program": "our DFT code", "energy_above_hull_meV_per_atom": 0, "magnetic_order": "none"}, "notes_on_the_results": {"notes": ["The supercell has 54 atoms, and its images lie 13.1 Å apart. In that cell, at one mean-value k-point, away from Γ, VASP relaxed one starting distortion with PBEsol, in which it never bound the hole, and then that one with r²SCAN+rVV10. In r²SCAN+rVV10, at that k-point, the undistorted cell's highest filled orbital is 86% on Sb and 14% on Al, counting only what lies within spheres about the atoms.", "No self-trapped hole was found. From the likeliest starting structure it spread too far to count as localised in both functionals, even when the forces that it exerts on the atoms were artificially increased. So the trapping energy is given as 0. A large polaron, wider than the cell, isn't ruled out."]}, "run_times": {"this_property": ["Our DFT code, r²SCAN single point, 2 runs (2 atoms): 2 s (6×6×6 k-mesh) and 2 s (9×9×9 k-mesh) on 4 vCPUs (AMD EPYC).", "Our DFT code, r²SCAN single point with band energies, 2 runs (2 atoms, 6×6×6 k-mesh): 2 s (bands at 46 k-points) and 3 s (bands at 19 k-points) on 4 vCPUs (AMD EPYC).", "Our DFT code, r²SCAN DFPT Γ-point phonons, permittivity and Born charges with their ground state (2 atoms, 6×6×6 k-mesh, 11×11×11 k-mesh for the density and further k-points of its own for the field's response): 11 s on 4 vCPUs (AMD EPYC)."]}}